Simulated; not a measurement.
{"title": "On fluorinated monoclinic ZrO₂(-111), with 18.0 F per nm², one Zr atom takes 2 Br in exchange for the surface's halide", "sort": "ligand exchange", "process": "A model of a step in thermal atomic layer etching. Materials and reagents are varied systematically, so this pair needn't be a known or workable etch.", "surface": "fluorinated monoclinic ZrO₂(-111), with 18.0 F per nm². The reacting atom is one of the top Zr atoms, chosen for its bonds to F. As prepared it has 5 F and 3 O as neighbours, of which 1 F is terminal. But the starting surface here is a rebuilt form that a search found, 0.85 eV below the prepared one in r²SCAN+rVV10, in which the Zr atom has already come out onto the surface, 6.4 Å from its site, and has 6 F as neighbours. An O and an F have also traded sites 8 Å from that atom, which gives 0.2 eV of that gain.", "notation": "Each energy is that of its equation's right side less the left, so it's negative where energy is released. What isn't in square brackets is a gas.", "series": [{"series": "On fluorides and fluorinated surfaces, a metal atom takes 2 Br in exchange for the surface's halide", "what_changes": "the surface", "here": "fluorinated monoclinic ZrO₂(-111), with 18.0 F per nm²"}, {"series": "On fluorinated monoclinic ZrO₂(-111), with 18.0 F per nm², one Zr atom takes 2 of an anionic ligand in exchange for the surface's halide", "what_changes": "the ligand", "here": "Br"}, {"series": "On fluorinated monoclinic ZrO₂(-111), with 18.0 F per nm², one Zr atom takes one Br after another", "what_changes": "their number", "here": 2}], "method": {"slab": "The slab was cut from the bulk crystal, with 3 trilayers, of which the lowest is held. Some of the top layer's O were each exchanged for two F, at places that were sought with the learned potential PET-MAD and ranked in r²SCAN+rVV10. That layer is an oxyfluoride, with about a quarter of the F below the surface. Its back has the same ending, which is held too. For this record DFT relaxed all but the 48 held atoms of the slab's 132 (Zr₃₆O₄₈F₄₈), in a periodic cell of 11.97 by 12.18 Å at 114° (1.33 nm²) that is 30 Å high.", "dft": "Plane-wave PAW DFT in our DFT code, with a cutoff of 570 eV (around which the plane waves fade out), the Γ point alone, Gaussian smearing of 0.02 eV and a dipole correction. Each gas is one molecule in a box, at the same cutoff. Structures were converged on r²SCAN+rVV10's own forces, to 0.03 eV/Å unless a doubt says otherwise, by our optimiser, in which a learned potential only chooses the next point. Each energy is then a single point with a search for lower electronic states, magnetic ones included. The values in HSE06-D3(BJ), rev-vdW-DF2, RPBE and ωB97M-V are such single points on r²SCAN+rVV10's structures, and not those methods' own minima or saddles. RPBE has no dispersion term, so can put a state that dispersion binds, as it does a large adsorbed molecule, far too high.", "search": "Each changed surface was searched with the potential PET-MAD-S 1.6, learned from r²SCAN without spin, with D3(BJ) added, in 432 to 768 relaxations from random starts, short hot dynamics, ligands placed anew and hops of anions. Only forms in which every ligand is whole and bonded to the reacting atom, and no other metal atom has moved by over 1.6 Å, were counted. Those counts include a deeper search, from new starts and with more moves of anions, for the starting surface, the surface with 1 Br on its Zr atom and 1 F fewer, the surface with 2 Br on its Zr atom and 2 F fewer and the surface without its Zr atom and 4 F. The prepared surface stays the start unless DFT puts another form over 0.1 eV lower. For the surface with 1 Br on its Zr atom and 1 F fewer, DFT also relaxed a form that was found from another start, or on the matching slab of Hf. For the surface with 2 Br on its Zr atom and 2 F fewer, DFT also relaxed a form that was found from another start, or on the matching slab of Hf. A further search began from a form of the state before that DFT had relaxed. The vacancy was also searched without the limit on moves, which found nothing over 0.1 eV below the given form. More starts were then made from these states' forms and their relatives' (with other ligands, or more or fewer, on this slab or a like one), and most were first relaxed and ranked with a second learned potential. Such a start led DFT to the given form of [the starting surface] and [the surface without its Zr atom and 4 F]. This record's counts and times leave out that ranking, and the starts that weren't kept. Molecules' shapes and spins were searched with the learned potential OrbMol-v2. DFT relaxed the lowest one or few of each, and its own lowest is given. A lower form may exist."}, "known_errors": ["This sort missed our check against the temperatures at which chlorosilanes and TiCl₄ begin to etch fluoride powders, which tests only an order. Over 17 cases, the energy of an atom's whole removal from one flat face in r²SCAN+rVV10 put 28 of 38 like pairs (74%) in the measured order, where the mark was 75% and chance gives 50%. Those cases rest on seven slabs, and no other ligand or sort of surface was tested.", "A search with twice the effort and another seed led DFT to a form of one of the changed surfaces over 0.1 eV lower in 11 of 46 repeated cases (by up to 1.33 eV). Those repeats were made without any deeper search. On halides, slabs with 1.5 to 2.1 times the atoms changed 12 cases' energies by 0.076 eV on average (2.1% of their mean size), and by at most 0.22. VASP, on the same structures and where it found the same total moments, changed 26 cases' energies by 0.035 eV on average (1.3% of their mean size), and by at most 0.18. A finer k-mesh changed 24 cases' energies by 0.007 eV on average (0.2% of their mean size), and by at most 0.08.", "With two or more ligands on the atom, one search alone can miss a far lower form. ", "Molecules and crystals passed our check of the changes between like cases, against measured or tabulated enthalpies, which include the vibrations that these energies lack. r²SCAN+rVV10's mean errors, with their shares of the enthalpies' mean size, were 0.17 eV (5%) for 19 sublimations of halides, 0.10 eV (9%) for 13 gaseous dimers and adducts, 0.31 eV (33%) for 9 gas reactions that each exchange two to four F for Cl (half of it from InF₃ alone) and 0.33 eV (35%) for 4 reactions that form gaseous acetylacetonates. In the first two groups its values mostly lie above the enthalpies. On r²SCAN+rVV10's structures the four shares were 4, 8, 50 and 52% in HSE06-D3(BJ); 11, 10, 39 and 46% in rev-vdW-DF2; 43, 42, 41 and 53% in RPBE; 4, 5, 35 and 24% in ωB97M-V.", "Energies are electronic ones, extrapolated to no smearing, with no zero-point, thermal or entropy terms and no spin–orbit coupling. They hold for this slab and coverage, and the slab's size wasn't varied for this case.", "These are differences between minima. No barrier was calculated, nor any decomposition of the ligands, and each gas is the one written molecule, though some would condense or form larger ones."], "values": [{"quantity": "energy to take up the last ligand from its acid", "definition": "[the surface with 1 Br on its Zr atom and 1 F fewer] + HBr → [the surface with 2 Br on its Zr atom and 2 F fewer] + HF", "eV": {"r²SCAN+rVV10": 0.24, "HSE06-D3(BJ)": 0.11, "rev-vdW-DF2": 0.27, "RPBE": 0.39, "ωB97M-V": 0.26}, "agreement": "The 4 methods with dispersion agree on the sign, and span 0.16 eV, or 67% of r²SCAN+rVV10's value. RPBE, without dispersion, has the same sign as r²SCAN+rVV10."}, {"quantity": "energy for the atom to leave with its ligands", "definition": "[the surface with 2 Br on its Zr atom and 2 F fewer] → [the surface without its Zr atom and 4 F] + ZrF₂Br₂", "eV": {"r²SCAN+rVV10": 2.56, "HSE06-D3(BJ)": 2.49, "rev-vdW-DF2": 2.01, "RPBE": 0.62, "ωB97M-V": 2.64}, "agreement": "The 4 methods with dispersion agree on the sign, and span 0.63 eV, or 25% of r²SCAN+rVV10's value. RPBE, without dispersion, has the same sign as r²SCAN+rVV10."}, {"quantity": "energy for the atom to leave as its plain halide", "definition": "[the starting surface] → [the surface without its Zr atom and 4 F] + ZrF₄", "eV": {"r²SCAN+rVV10": 2.66, "HSE06-D3(BJ)": 2.46, "rev-vdW-DF2": 2.09, "RPBE": 0.89, "ωB97M-V": 2.71}, "agreement": "The 4 methods with dispersion agree on the sign, and span 0.62 eV, or 23% of r²SCAN+rVV10's value. RPBE, without dispersion, has the same sign as r²SCAN+rVV10."}, {"quantity": "energy of the whole removal from this site", "definition": "[the starting surface] + 2 HBr → [the surface without its Zr atom and 4 F] + ZrF₂Br₂ + 2 HF", "eV": {"r²SCAN+rVV10": 3.01, "HSE06-D3(BJ)": 2.7, "rev-vdW-DF2": 2.55, "RPBE": 1.36, "ωB97M-V": 3.13}, "agreement": "The 4 methods with dispersion agree on the sign, and span 0.58 eV, or 19% of r²SCAN+rVV10's value. RPBE, without dispersion, has the same sign as r²SCAN+rVV10."}, {"quantity": "energy to take up the last ligand from another reagent", "definition": "[the surface with 1 Br on its Zr atom and 1 F fewer] + SiBr₄ → [the surface with 2 Br on its Zr atom and 2 F fewer] + SiFBr₃", "eV": {"r²SCAN+rVV10": -0.31, "HSE06-D3(BJ)": -0.29, "rev-vdW-DF2": -0.21, "RPBE": -0.07, "ωB97M-V": -0.27}, "agreement": "The 4 methods with dispersion agree on the sign, and span 0.10 eV, or 32% of r²SCAN+rVV10's value. RPBE, without dispersion, has the same sign as r²SCAN+rVV10."}, {"quantity": "energy of the whole removal from this site by that reagent", "definition": "[the starting surface] + 2 SiBr₄ → [the surface without its Zr atom and 4 F] + ZrF₂Br₂ + 2 SiFBr₃", "eV": {"r²SCAN+rVV10": 1.92, "HSE06-D3(BJ)": 1.89, "rev-vdW-DF2": 1.59, "RPBE": 0.44, "ωB97M-V": 2.06}, "agreement": "The 4 methods with dispersion agree on the sign, and span 0.47 eV, or 24% of r²SCAN+rVV10's value. RPBE, without dispersion, has the same sign as r²SCAN+rVV10."}], "states": {"about": "All of these are r²SCAN+rVV10's, unless a key names another method. An atom's number is its place in the cell, and a bonded neighbour is any atom within about 1.3 times the sum of the covalent radii. A slab's gap and edges are those of the whole thin slab at its k-points, surface states and underside included, so they aren't the material's own. Where a molecule has no bound empty level, its LUMO is a state of its box. The dipole is the whole cell's, and is positive where its positive end is on top. Numbers differ from state to state. Positions are those of the reacting atom, its ligands and their bonded neighbours, or of the atoms around a vacancy, with the vacuum along +z.", "each": [{"state": "the starting surface", "formula": "Zr₃₆O₄₈F₄₈", "other_starts_relaxed_by_dft_lie_higher_by_eV": [0.19, 0.33, 0.33, 0.37, 0.37, 0.43, 0.43, 0.85], "bonded_neighbours_Å": {"Zr112": "F128 1.89, F131 1.89, F95 1.90, F124 2.22, F130 2.22, F127 2.24"}, "bonds_that_tie_it_to_the_surface_Å": {"Zr112": [2.22, 2.22, 2.24]}, "bader_charges_e": {"Zr112": 2.82}, "gap_eV": {"r²SCAN+rVV10": 4.6, "HSE06-D3(BJ)": 5.74}, "band_edges_from_the_vacuum_eV": {"r²SCAN+rVV10": {"highest_filled": -9.79, "lowest_empty": -5.18}, "HSE06-D3(BJ)": {"highest_filled": -10.65, "lowest_empty": -4.91}}, "dipole_e_Å": -0.2, "positions_Å": "F95 0.27 -3.77 18.82; Zr112 -0.48 -2.16 18.16; F124 -1.20 -0.70 16.65; F127 0.88 -2.41 16.40; F128 -1.99 -1.82 19.26; F130 -1.85 -3.40 16.92; F131 0.73 -0.84 18.77"}, {"state": "the surface with 1 Br on its Zr atom and 1 F fewer", "formula": "Zr₃₆O₄₈BrF₄₇", "other_starts_relaxed_by_dft_lie_higher_by_eV": [0.19, 0.2, 0.36, 0.36, 0.38, 1.07, 1.24, 1.31, 1.42], "bonded_neighbours_Å": {"Zr112": "F120 1.88, F100 1.89, F129 2.21, F116 2.22, F121 2.23, Br132 2.51"}, "bonds_that_tie_it_to_the_surface_Å": {"Zr112": [2.21, 2.22, 2.23]}, "ligands'_bonds_to_metal_atoms_Å": ["Br: Br132–Zr112 2.51"], "rise_from_its_starting_place_Å": 0.0, "bader_charges_e": {"Zr112": 2.71, "Br132": -0.59}, "gap_eV": {"r²SCAN+rVV10": 2.96, "HSE06-D3(BJ)": 3.8}, "dipole_e_Å": -0.23}, {"state": "the surface with 2 Br on its Zr atom and 2 F fewer", "formula": "Zr₃₆O₄₈Br₂F₄₆", "other_starts_relaxed_by_dft_lie_higher_by_eV": [0.18, 0.28, 0.36, 0.49, 0.49, 1.57, 1.68, 1.68, 1.68], "bonded_neighbours_Å": {"Zr111": "F119 1.88, F115 2.21, F128 2.22, F120 2.23, Br131 2.50, Br132 2.50"}, "bonds_that_tie_it_to_the_surface_Å": {"Zr111": [2.21, 2.22, 2.23]}, "ligands'_bonds_to_metal_atoms_Å": ["Br: Br131–Zr111 2.50", "Br: Br132–Zr111 2.50"], "rise_from_its_starting_place_Å": 0.01, "bader_charges_e": {"Zr111": 2.58, "Br131": -0.56, "Br132": -0.57, "sum over the ligands": -1.13}, "gap_eV": {"r²SCAN+rVV10": 2.67, "HSE06-D3(BJ)": 3.47}, "band_edges_from_the_vacuum_eV": {"r²SCAN+rVV10": {"highest_filled": -7.9, "lowest_empty": -5.23}, "HSE06-D3(BJ)": {"highest_filled": -8.42, "lowest_empty": -4.95}}, "dipole_e_Å": -0.23, "positions_Å": "Zr111 -0.48 -2.14 18.17; F115 -1.21 -0.71 16.65; F119 -2.05 -1.86 19.17; F120 0.86 -2.37 16.41; F128 -1.82 -3.38 16.91; Br131 0.96 -0.34 19.13; Br132 0.51 -4.21 19.16"}, {"state": "HBr", "formula": "HBr", "bonded_neighbours_Å": {"H1": "Br2 1.42"}, "bader_charges_e": {"H1": 0.13, "Br2": -0.13}}, {"state": "HF", "formula": "HF", "bonded_neighbours_Å": {"H1": "F2 0.92"}, "bader_charges_e": {"H1": 0.72, "F2": -0.72}}, {"state": "the surface without its Zr atom and 4 F", "formula": "Zr₃₅O₄₈F₄₄", "other_starts_relaxed_by_dft_lie_higher_by_eV": [0.06, 0.09, 0.1, 0.12, 0.15, 1.17, 1.21, 1.3, 1.33, 1.37], "bonded_neighbours_Å": {"F123": "Zr105 1.89", "F126": "Zr111 1.89", "F121": "Zr102 1.89", "Zr105": "F123 1.89, F99 2.23, O92 2.12, O109 2.15, O89 2.19, O86 2.23, O79 2.25", "F124": "Zr106 1.90", "Zr112": "F127 1.88, F117 2.12, F100 2.24, F114 2.41, O85 2.06, O109 2.15, O89 2.16", "Zr106": "F124 1.90, F119 2.19, O88 2.11, O108 2.13, O85 2.16, O91 2.25, O80 2.30"}, "gap_eV": {"r²SCAN+rVV10": 4.55, "HSE06-D3(BJ)": 5.69}, "dipole_e_Å": 0.01, "positions_Å": "Zr105 8.45 9.46 14.56; Zr106 14.61 13.20 14.60; Zr112 11.37 10.92 15.24; F121 5.50 10.90 16.69; F123 8.24 9.57 16.44; F124 14.81 12.93 16.47; F126 4.81 7.33 17.01"}, {"state": "ZrF₂Br₂", "formula": "ZrBr₂F₂", "bonded_neighbours_Å": {"Zr1": "F3 1.88, F2 1.88, Br5 2.49, Br4 2.49"}, "bader_charges_e": {"Zr1": 2.49, "F2": -0.67, "F3": -0.67, "Br4": -0.58, "Br5": -0.58}, "homo_lumo_gap_eV": {"r²SCAN+rVV10": 5.04, "HSE06-D3(BJ)": 5.84}, "positions_Å": "Zr1 7.79 7.82 7.97; F2 6.40 7.15 6.89; F3 8.48 6.41 9.00; Br4 6.89 9.59 9.47; Br5 9.59 8.74 6.51"}, {"state": "ZrF₄", "formula": "ZrF₄", "bonded_neighbours_Å": {"Zr1": "F5 1.90, F3 1.90, F2 1.90, F4 1.90"}, "bader_charges_e": {"Zr1": 2.75, "F5": -0.69}}, {"state": "SiBr₄", "formula": "SiBr₄", "bonded_neighbours_Å": {"Si1": "Br4 2.19, Br3 2.19, Br5 2.19, Br2 2.19"}, "bader_charges_e": {"Si1": 2.72, "Br5": -0.68}}, {"state": "SiFBr₃", "formula": "SiBr₃F", "bonded_neighbours_Å": {"Si1": "F2 1.58, Br3 2.18, Br4 2.18, Br5 2.18"}, "bader_charges_e": {"Si1": 2.94, "F2": -0.86, "Br5": -0.69}}]}, "run_times": ["r²SCAN+rVV10 relaxation in our DFT code, with the learned potential PET-MAD choosing the steps, 50 runs (127 to 132 atoms): 41 to 386 s each on 16 vCPUs (AMD EPYC, AMD EPYC 9755, Intel Xeon).", "r²SCAN+rVV10 single point in our DFT code, with a search for lower electronic states, 50 runs (127 to 132 atoms): 79 to 423 s each on 16 vCPUs (AMD EPYC, AMD EPYC 9755, Intel Xeon).", "search for low forms with the learned potential PET-MAD and D3(BJ), 12 runs (127 to 132 atoms): 1,016 to 6,022 s each on 16 vCPUs (AMD EPYC, Intel Xeon).", "search for low forms with the learned potential PET-MAD and D3(BJ), 2 runs (132 atoms): 2,909 to 4,368 s each on 32 vCPUs (AMD EPYC, Intel Xeon).", "rev-vdW-DF2 single point in our DFT code, with a search for lower electronic states, 5 runs (127 to 132 atoms): 48 to 159 s each on 16 vCPUs (AMD EPYC, AMD EPYC 9755).", "RPBE single point in our DFT code, with a search for lower electronic states, 5 runs (127 to 132 atoms): 33 to 87 s each on 16 vCPUs (AMD EPYC, AMD EPYC 9755).", "HSE06-D3(BJ) single point in our DFT code, with a search for lower electronic states, 5 runs (127 to 132 atoms): 18 to 21 s each on one H100.", "ωB97M-V single point in our DFT code, with a search for lower electronic states, 5 runs (127 to 132 atoms): 41 to 52 s each on one H100.", "search for a molecule's low forms with the learned potential OrbMol-v2, 6 runs (2 to 5 atoms): 9 to 16 s each on 8 vCPUs (AMD EPYC, Intel Xeon).", "r²SCAN+rVV10 relaxation of a molecule in our DFT code, with the learned potential OrbMol-v2 choosing the steps, 6 runs (2 to 5 atoms): 12 to 43 s each on 16 vCPUs (AMD EPYC, Intel Xeon).", "r²SCAN+rVV10 single point of a molecule in our DFT code, with a search for lower electronic states, 6 runs (2 to 5 atoms): 32 to 158 s each on 8 vCPUs (AMD EPYC, Intel Xeon).", "rev-vdW-DF2 single point of a molecule in our DFT code, with a search for lower electronic states, 6 runs (2 to 5 atoms): 18 to 82 s each on 8 vCPUs (AMD EPYC, Intel Xeon).", "RPBE single point of a molecule in our DFT code, with a search for lower electronic states, 6 runs (2 to 5 atoms): 9 to 21 s each on 8 vCPUs (AMD EPYC, Intel Xeon).", "HSE06-D3(BJ) single point of a molecule in our DFT code, with a search for lower electronic states, 2 runs (2 atoms): 19 to 21 s each on 8 vCPUs (AMD EPYC).", "ωB97M-V single point of a molecule in our DFT code, with a search for lower electronic states, 2 runs (2 atoms): 59 to 66 s each on 8 vCPUs (AMD EPYC).", "HSE06-D3(BJ) single point of a molecule in our DFT code, with a search for lower electronic states (5 atoms): 62 s on 16 vCPUs (Intel Xeon).", "ωB97M-V single point of a molecule in our DFT code, with a search for lower electronic states (5 atoms): 52 s on 16 vCPUs (AMD EPYC).", "HSE06-D3(BJ) single point of a molecule in our DFT code, with a search for lower electronic states, 3 runs (5 atoms): 11 to 12 s each on one H200.", "ωB97M-V single point of a molecule in our DFT code, with a search for lower electronic states, 2 runs (5 atoms): 14 to 17 s each on one H200.", "ωB97M-V single point of a molecule in our DFT code, with a search for lower electronic states (5 atoms): 17 s on one H100."]}